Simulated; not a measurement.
{"material": "amorphous SiO₂/largely crystalline HfO₂ with an oxide layer of 50% Hg and 50% Mo", "family": "dipole layers between amorphous silica and largely crystalline hafnia", "design": {"dopant": "Mo", "codopant": "Hg", "share": 50}, "added_cations_1e14_per_cm2": {"Hg": 3.63, "Mo": 3.63}, "method": "Learned potentials made this structure. NEP89 quenched the two films, and PET-MAD relaxed them, and then, with every mass set to 25 u, melted the middle of the stack at 5000 K, held it at 3200 K for 4.5 ps, cooled it to 1400 K in 9 ps and then to 100 K, and relaxed it. r²SCAN at 500 eV (PAW, Γ point, dipole correction) then relaxed it for up to 12 steps, towards 0.12 eV/Å. Atoms tagged 0 stayed where the potentials put them, and those tagged 2 moved as one body. The undoped stacks' and crystalline oxides' values were calculated beforehand in the DFT code, with the same PAW files. A threshold shift is the vacuum step of a blank, which is the same stack with a layer of HfO₂, less this stack's.", "check_against_measurements": "This method missed its check: for six elements, differences between mean shifts were 0.32 V off, where 0.25 was allowed and predicting no change gives 0.44. That supports a large change's direction, and not its size. The other quantities are unchecked. No measured shift was compared for Hg. No measured shift was compared for Mo.", "limits": "There is no silicon channel, gate metal or fixed charge, and the layer was put at the interface by hand. The potentials have no explicit long-range electrostatics. PET-MAD's energies favour large dipoles more than r²SCAN's do, so it probably exaggerates differences between layers. The slab's free faces can set its gap. The melt's height is fixed by an assumed volume for each oxide, which the added thickness mostly repeats.", "note": "This is one small glass. Its step scatters from glass to glass by 0.6 to 1.2 V, depending on the layer, so only the mean of many is a prediction. A state's shares are as the DFT code divides it among the atoms, and another division would give other shares.", "zero_of_the_shifts": "The blank only adds HfO₂ to HfO₂, which should shift nothing, yet its vacuum step lies 0.26 ± 0.05 V from that of the stack with no layer, for an unknown cause. So the zero of these shifts is unsure by about that much, and those from the blank were mostly more negative than the measured ones.", "threshold_shift_of_all_cells_V": {"mean": -0.669, "standard_error": 0.073, "cells": 98, "mean_from_the_stack_with_no_layer": -0.416}, "r2SCAN": {"vacuum_step_hafnia_less_silica_eV": -0.551, "slab_gap_eV": 0.849, "highest_filled_state_shares": {"O": 0.95, "Si": 0.0, "Hf": 0.05, "Hg": 0.0, "Mo": 0.0}, "lowest_empty_state_shares": {"O": 0.96, "Si": 0.0, "Hf": 0.03, "Hg": 0.0, "Mo": 0.0}, "threshold_shift_V": -0.333, "largest_force_left_eV_per_angstrom": 0.341, "dopants": {"Hg": {"effective_coordination_number": 1.7, "oxygen_bond_angstrom": 2.092, "share_of_its_oxygens_on_Si": 0.14, "share_of_its_oxygens_on_Hf": 0.43}, "Mo": {"effective_coordination_number": 4.03, "oxygen_bond_angstrom": 1.78, "share_of_its_oxygens_on_Si": 0.18, "share_of_its_oxygens_on_Hf": 0.41}}, "Si_O_Si_bridges": 46, "oxygens_on_one_Si": 4, "O_O_bonds": 0}, "structure_from_the_learned_potentials": {"cell_angstrom": [10.5, 10.5, 30.0], "elements": "O Si O O O O Si O O O Si O O Si O O Si Si Si O O Si O O O Si Si O Si O O O Si O O Si Si O O Si O Si O Si O O O O Si Si O O Si O O Si O O Si O O O O O O O Si O O O Si O O O Hf O O O O O Hf O O Hf O O Hf O O O Hf O O O Hf O O O Hf O Hf O O O O O O O O O O O Hf O O Hf Hf Hf O O Hf O O Hf Hf Hf Hf Hf Hf Hf O O O Hf Hf Hf O O O O O O Hf O Hg O O O O Hg Hg Hg O O O O O O O O O Mo O Mo O Mo O Mo", "tags": "010010001011001101110100101100110100100110001000000100100001011101101111112212221112112212212112212111222112122222112122222121222111111121111212111111111111111111111111", "positions_angstrom": [[7.891, 5.193, 6.401], [9.338, 1.745, 10.425], [6.822, 0.282, 8.131], [1.609, 0.13, 8.081], [1.787, 1.464, 10.401], [0.536, 1.276, 5.96], [8.693, 3.921, 7.065], [8.406, 7.182, 8.102], [2.738, 9.261, 11.679], [0.491, 7.145, 7.995], [9.039, 4.577, 10.177], [7.811, 1.803, 9.932], [2.058, 3.404, 5.451], [9.74, 7.282, 9.041], [9.768, 6.04, 10.159], [6.95, 8.782, 9.975], [4.563, 2.6, 8.34], [1.752, 8.577, 12.793], [3.679, 4.093, 10.781], [7.568, 4.597, 10.82], [5.439, 8.671, 7.834], [9.534, 9.341, 11.441], [3.94, 5.146, 5.312], [1.858, 6.798, 5.722], [3.09, 5.301, 9.9], [4.308, 0.776, 6.011], [6.21, 5.442, 10.841], [0.239, 8.906, 12.393], [6.03, 9.64, 8.985], [7.02, 7.79, 5.928], [5.353, 8.922, 12.058], [3.503, 1.266, 12.613], [7.302, 1.797, 8.397], [9.766, 8.637, 9.962], [4.41, 7.724, 5.566], [0.564, 7.515, 6.398], [6.779, 8.331, 11.54], [9.622, 7.086, 5.77], [4.414, 2.258, 5.262], [2.204, 2.007, 11.867], [9.526, 0.475, 11.392], [1.221, 1.483, 8.884], [6.127, 2.892, 8.437], [3.434, 6.524, 6.048], [5.035, 4.563, 11.54], [3.928, 3.719, 7.385], [5.436, 10.142, 5.654], [4.317, 1.161, 7.603], [8.194, 6.815, 6.522], [3.628, 3.622, 5.796], [8.135, 2.38, 7.113], [1.988, 7.055, 13.127], [0.884, 2.815, 6.38], [3.536, 6.479, 7.658], [10.121, 1.436, 9.048], [1.424, 10.497, 6.46], [8.848, 4.271, 8.626], [2.868, 0.084, 5.723], [5.616, 8.594, 6.217], [9.766, 3.274, 10.902], [0.703, 9.109, 6.141], [6.619, 6.742, 11.691], [2.533, 3.588, 11.796], [4.758, 10.168, 9.897], [10.112, 3.799, 6.292], [3.974, 2.796, 9.824], [4.054, 6.387, 9.171], [1.507, 2.741, 7.896], [5.601, 5.854, 9.367], [8.17, 8.829, 12.17], [4.154, 9.055, 10.948], [3.944, 7.737, 10.032], [10.063, 6.142, 17.222], [6.593, 6.132, 21.104], [10.081, 0.63, 23.208], [8.334, 10.014, 22.921], [10.129, 0.893, 21.128], [6.582, 9.692, 24.733], [8.332, 7.29, 22.729], [8.329, 2.041, 22.722], [9.861, 4.958, 19.049], [8.45, 0.086, 14.607], [4.766, 6.179, 19.176], [4.83, 8.545, 24.31], [9.976, 6.101, 20.989], [6.508, 8.674, 20.818], [1.33, 8.546, 24.314], [1.33, 4.768, 22.924], [8.385, 0.92, 19.245], [4.83, 10.015, 22.919], [8.33, 3.292, 24.308], [2.247, 7.209, 16.504], [8.331, 4.766, 22.922], [1.353, 5.877, 19.166], [8.291, 7.503, 20.604], [3.082, 1.999, 24.678], [3.085, 7.251, 24.686], [3.142, 0.944, 21.102], [6.581, 5.879, 23.213], [5.196, 1.072, 18.94], [9.991, 10.09, 19.503], [1.068, 0.819, 19.002], [4.828, 4.767, 22.922], [6.577, 7.251, 24.681], [6.58, 2.0, 24.676], [4.941, 6.494, 15.421], [3.062, 6.117, 21.108], [4.827, 7.292, 22.726], [5.16, 8.841, 18.682], [4.828, 2.041, 22.722], [10.077, 1.998, 24.681], [1.33, 10.016, 22.921], [3.08, 0.63, 23.207], [1.327, 7.294, 22.732], [2.952, 8.559, 20.501], [8.425, 2.38, 20.599], [8.332, 8.544, 24.312], [3.151, 4.801, 19.42], [3.079, 9.692, 24.734], [1.327, 2.043, 22.724], [4.829, 3.292, 24.308], [10.082, 9.691, 24.737], [10.078, 7.249, 24.69], [1.329, 7.425, 20.571], [10.08, 5.882, 23.216], [1.525, 2.124, 20.597], [1.329, 3.294, 24.31], [6.582, 0.629, 23.206], [3.079, 5.882, 23.214], [6.685, 10.121, 19.355], [10.122, 8.662, 20.927], [3.073, 3.475, 20.981], [6.519, 0.833, 21.065], [6.526, 4.843, 19.473], [4.7, 7.647, 20.551], [4.828, 2.227, 20.629], [6.58, 4.44, 24.736], [0.75, 8.537, 18.672], [4.866, 3.496, 15.148], [10.299, 3.368, 20.4], [8.19, 3.711, 19.076], [10.08, 4.439, 24.738], [0.952, 2.077, 17.442], [3.078, 4.44, 24.738], [4.734, 1.098, 17.017], [2.062, 9.6, 14.116], [6.603, 3.38, 20.958], [4.166, 0.654, 15.09], [1.209, 1.672, 13.105], [9.51, 4.22, 15.321], [0.535, 5.83, 14.018], [4.935, 7.79, 17.002], [8.104, 2.557, 15.816], [8.184, 6.186, 19.094], [3.413, 4.774, 17.196], [6.327, 4.777, 17.251], [8.355, 8.915, 19.061], [10.29, 3.589, 17.44], [2.104, 3.054, 18.742], [4.862, 3.653, 19.176], [1.856, 1.675, 15.624], [2.611, 0.805, 14.243], [10.452, 8.525, 15.852], [0.656, 7.568, 17.078], [6.986, 0.056, 17.044], [4.885, 4.841, 16.228], [9.946, 0.644, 16.991], [8.342, 0.825, 16.127]]}, "structure_after_r2SCAN": {"cell_angstrom": [10.5, 10.5, 30.0], "elements": "O Si O O O O Si O O O Si O O Si O O Si Si Si O O Si O O O Si Si O Si O O O Si O O Si Si O O Si O Si O Si O O O O Si Si O O Si O O Si O O Si O O O O O O O Si O O O Si O O O Hf O O O O O Hf O O Hf O O Hf O O O Hf O O O Hf O O O Hf O Hf O O O O O O O O O O O Hf O O Hf Hf Hf O O Hf O O Hf Hf Hf Hf Hf Hf Hf O O O Hf Hf Hf O O O O O O Hf O Hg O O O O Hg Hg Hg O O O O O O O O O Mo O Mo O Mo O Mo", "tags": "010010001011001101110100101100110100100110001000000100100001011101101111112212221112112212212112212111222112122222112122222121222111111121111212111111111111111111111111", "positions_angstrom": [[7.891, 5.193, 6.401], [9.334, 1.746, 10.43], [6.822, 0.282, 8.131], [1.609, 0.13, 8.081], [1.815, 1.46, 10.386], [0.536, 1.276, 5.96], [8.693, 3.921, 7.065], [8.406, 7.182, 8.102], [2.718, 9.29, 11.568], [0.491, 7.145, 7.995], [9.036, 4.576, 10.176], [7.814, 1.806, 9.928], [2.058, 3.404, 5.451], [9.74, 7.282, 9.041], [9.765, 6.039, 10.153], [6.953, 8.79, 9.976], [4.563, 2.6, 8.34], [1.806, 8.597, 12.742], [3.678, 4.092, 10.785], [7.566, 4.597, 10.816], [5.439, 8.671, 7.834], [9.555, 9.34, 11.463], [3.94, 5.146, 5.312], [1.858, 6.798, 5.722], [3.081, 5.295, 9.9], [4.308, 0.776, 6.011], [6.209, 5.442, 10.843], [0.275, 8.937, 12.422], [6.03, 9.64, 8.985], [7.02, 7.79, 5.928], [5.34, 8.924, 12.041], [3.698, 1.285, 12.464], [7.302, 1.797, 8.397], [9.774, 8.628, 9.98], [4.41, 7.724, 5.566], [0.564, 7.515, 6.398], [6.781, 8.339, 11.537], [9.622, 7.086, 5.77], [4.414, 2.258, 5.262], [2.284, 1.969, 11.844], [9.526, 0.474, 11.395], [1.221, 1.483, 8.884], [6.127, 2.892, 8.437], [3.434, 6.524, 6.048], [5.023, 4.582, 11.547], [3.928, 3.719, 7.385], [5.436, 10.142, 5.654], [4.317, 1.161, 7.603], [8.194, 6.815, 6.522], [3.628, 3.622, 5.796], [8.135, 2.38, 7.113], [2.06, 7.06, 13.001], [0.884, 2.815, 6.38], [3.536, 6.479, 7.658], [10.124, 1.44, 9.057], [1.424, 10.497, 6.46], [8.848, 4.271, 8.626], [2.868, 0.084, 5.723], [5.616, 8.594, 6.217], [9.76, 3.275, 10.906], [0.703, 9.109, 6.141], [6.623, 6.751, 11.679], [2.547, 3.568, 11.812], [4.76, 10.175, 9.876], [10.112, 3.799, 6.292], [3.985, 2.803, 9.826], [4.057, 6.368, 9.166], [1.507, 2.741, 7.896], [5.601, 5.83, 9.362], [8.173, 8.835, 12.173], [4.157, 9.053, 10.905], [3.969, 7.724, 10.016], [10.673, 5.976, 16.952], [7.109, 6.019, 20.883], [10.63, 0.514, 23.05], [8.883, 9.898, 22.763], [10.688, 0.802, 20.949], [7.131, 9.576, 24.574], [8.882, 7.174, 22.571], [8.878, 1.925, 22.563], [10.363, 4.747, 18.696], [9.018, -0.285, 14.555], [5.368, 6.022, 18.915], [5.38, 8.429, 24.152], [10.529, 5.965, 20.845], [7.172, 8.586, 20.705], [1.879, 8.43, 24.155], [1.879, 4.652, 22.765], [8.944, 0.793, 19.08], [5.38, 9.899, 22.76], [8.879, 3.176, 24.149], [2.917, 7.027, 16.486], [8.88, 4.65, 22.763], [1.847, 5.691, 18.936], [8.878, 7.369, 20.43], [3.631, 1.883, 24.519], [3.634, 7.135, 24.528], [3.702, 1.006, 20.884], [7.13, 5.763, 23.054], [5.785, 0.933, 18.74], [10.55, 9.982, 19.328], [1.636, 0.688, 18.883], [5.378, 4.651, 22.764], [7.127, 7.135, 24.522], [7.129, 1.884, 24.517], [5.598, 6.521, 15.263], [3.577, 5.893, 20.864], [5.376, 7.176, 22.568], [5.719, 8.69, 18.644], [5.378, 1.925, 22.563], [10.626, 1.882, 24.522], [1.879, 9.9, 22.762], [3.629, 0.514, 23.048], [1.876, 7.178, 22.573], [3.584, 7.836, 20.518], [8.965, 2.262, 20.436], [8.881, 8.428, 24.154], [3.704, 4.66, 18.962], [3.628, 9.576, 24.575], [1.876, 1.927, 22.565], [5.378, 3.176, 24.149], [10.632, 9.575, 24.578], [10.627, 7.133, 24.531], [1.638, 7.165, 20.4], [10.629, 5.766, 23.057], [1.983, 2.063, 20.436], [1.878, 3.178, 24.151], [7.132, 0.513, 23.047], [3.628, 5.766, 23.056], [7.278, 10.004, 19.189], [10.648, 8.544, 20.779], [3.533, 3.675, 20.789], [7.064, 0.746, 20.876], [7.096, 4.666, 19.222], [5.565, 7.404, 20.377], [5.459, 2.099, 20.456], [7.129, 4.324, 24.577], [1.319, 8.352, 18.583], [5.656, 3.664, 14.633], [10.817, 3.279, 20.174], [8.711, 3.513, 18.83], [10.629, 4.323, 24.579], [1.474, 1.9, 17.267], [3.628, 4.324, 24.579], [5.214, 0.884, 16.854], [2.357, 9.543, 14.039], [7.169, 3.297, 20.769], [4.563, 0.515, 14.966], [1.411, 1.503, 13.104], [9.796, 3.879, 14.927], [0.721, 5.682, 13.782], [5.516, 7.717, 16.899], [8.593, 2.216, 15.635], [8.752, 6.027, 18.917], [4.064, 4.504, 16.835], [6.935, 4.617, 17.005], [8.934, 8.766, 18.882], [10.801, 3.386, 17.189], [2.669, 2.892, 18.548], [5.398, 3.482, 18.988], [2.347, 1.675, 15.462], [3.006, 0.713, 14.1], [11.153, 8.381, 15.74], [1.296, 7.383, 16.958], [7.507, -0.227, 16.937], [5.558, 4.795, 15.902], [10.507, 0.406, 16.911], [8.889, 0.509, 16.032]]}, "run_times": ["melt and quench of 2 cells with the learned potential PET-MAD, 64 runs (168 atoms): 3,523 to 6,731 s each on 4 vCPUs (AMD EPYC, Intel Xeon).", "r²SCAN relaxation, 121 runs (168 atoms): 166 to 1,417 s each on 16 vCPUs (AMD EPYC, Intel Xeon).", "HSE06 single point, 3 runs (168 atoms): 482 to 1,076 s each on 16 vCPUs (AMD EPYC, Intel Xeon)."]}